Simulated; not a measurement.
{"formula": "Rb2NaTiOF5", "space_group": "I4mm", "property": "band gap", "method": {"name": "HSE06, without phonons or spin–orbit coupling, but for the values that name the coupling", "program": "dft"}, "values": {"band_gap_eV": 6.07, "gap_type": "direct", "valence_top_at": "Γ", "conduction_bottom_at": "Γ", "least_direct_gap_eV": 6.07, "band_gap_with_spin_orbit_eV": 6.06}, "structure": {"cell": {"a": 5.98, "c": 8.484}, "sites": [["Rb", "4b", 0, 0.5, 0], ["Na", "2a", 0, 0, 0.247], ["Ti", "2a", 0, 0, 0.7659], ["O", "2a", 0, 0, 0.9657], ["F", "2a", 0, 0, 0.5166], ["F", "8c", 0.2284, 0.2284, 0.7417]], "relaxed_in": "r²SCAN", "starting_structure": "a calculated one from the Open Quantum Materials Database"}, "ground_state": {"method": "r²SCAN", "program": "dft", "energy_above_hull_meV_per_atom": 0, "band_gap_eV": 4.55, "magnetic_order": "none"}, "notes_on_the_results": {"notes": ["The gap with spin–orbit coupling is HSE06's, less the 0.01 eV that the coupling takes from the gap in r²SCAN on this structure."], "on_the_method": {"known_error": "In our tests on 35 oxides of early transition metals to which it gave over 4 eV, HSE06's gap was always wider than the measured one, mostly an edge of absorption, by 1.0 eV on average."}}, "run_times": {"this_property": ["HSE06 single point with band energies (10 atoms, 75 k-points, bands at 4 k-points): 15 s on 16 vCPUs (Intel Xeon).", "r²SCAN+SOC single point with band energies (10 atoms, 75 k-points, with a search for the band edges over many further k-points): 18 s on 16 vCPUs (AMD EPYC).", "Together these used 8.8 vCPU-minutes.", "Of these, the runs added for a study of the band edges with spin–orbit coupling (methods run: r²SCAN+SOC) used 4.8 vCPU-minutes.", "A calculation may also rest on runs that weren't added for it."]}}